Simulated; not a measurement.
{"formula": "PbS", "space_group": "Fm-3m", "property": "relaxed structure and ground state", "method": {"name": "r²SCAN+D4", "program": "dft", "in_general": "The crystal is relaxed with density functional theory in a plane-wave PAW code, using r²SCAN+D4, with spin. That is r²SCAN, a meta-GGA functional, with the D4 correction for dispersion forces. DFT starts from a learned potential's guess (PET-MAD or PET-OMat) where that lies near the starting structure, and from the starting structure too where the guess goes far. A few collinear magnetic orders are tried wherever a moment survives, and the relaxation keeps the starting symmetry unless such an order lowers it. All this is at 0 K, for perfectly ordered crystals, without zero-point energy, spin–orbit coupling or a Hubbard U. D4 adds an attraction between pairs of atoms, whose strength goes by their elements, their numbers of neighbours and their estimated charges, and a term for triples. For many elements the pairs' strength can change abruptly with the number of neighbours, which put steps of up to 40 meV per atom in the energies of their measured crystals as we scaled the cells. Such steps turned up with Be, Na, Mg, K, Ca, Cr, Mn, Fe, Co, Ni, Rb, Sr, Tc, Ru, Pd, In, Sn, Cs, Ba, Eu, Re, Os, Tl and Pb, though seldom with some of them. Smaller ones, of up to about 7 meV per atom, also turned up with some of the other elements, most often Mo and W.", "caveats": ["Spin–orbit coupling, which is left out, may narrow or close this gap. In our tests on 186 insulators with lead, pooled over methods from PBE and r²SCAN to hybrids and G₀W₀, it took 0.3 eV off the gap in the median, and up to 1.4."]}, "notes": ["The dispersion term of r²SCAN+D4 can change abruptly with an atom's number of neighbours. As we scaled measured crystals' cells, this put steps of up to 13 meV per atom in the energies of some with Pb. We didn't check this crystal or its elements' references for such a step. One could make its cell and energy wrong."], "values": {"volume_Å3_per_atom": 26.34, "density_g_per_cm3": 7.54, "formation_energy_eV_per_atom": -0.679, "band_gap_eV": 0.65, "least_direct_gap_eV": 0.65, "magnetic_order": "none"}, "structure": {"cell": {"a": 5.951}, "sites": [["Pb", "4a", 0, 0, 0], ["S", "4b", 0.5, 0.5, 0.5]], "relaxed_in": "r²SCAN+D4", "starting_structure": "a measured one from the Crystallography Open Database", "before_relaxation": {"space_group": "Fm-3m", "cell": {"a": 5.93}, "sites": [["Pb", "4a", 0, 0, 0], ["S", "4b", 0.5, 0.5, 0.5]]}}, "measured": ["Measured at 250 K: a = 5.930 Å (Noda et al., Acta Crystallographica C, 1987; COD 9013402). The relaxed volume is 1.1% larger."], "notes_on_the_results": {"notes": ["Relaxed PbS: space group Fm-3m, 2 atoms in the primitive cell, 26.34 Å³ per atom, 7.54 g/cm³", "Neighbours: Pb has 6 S at 2.98 Å [PbS₆ octahedron]. S has 6 Pb at 2.98 Å.", "Formation energy: −0.679 eV per atom, from fcc Pb (space group Fm-3m) and orthorhombic S₈ (space group Fddd).", "Magnetism: no moments survive from a start with parallel spins.", "Band gap (r²SCAN+D4): 0.65 eV, direct, at L. Spin–orbit coupling, which is left out, may narrow or close this gap. In our tests on 186 insulators with lead, pooled over methods from PBE and r²SCAN to hybrids and G₀W₀, it took 0.3 eV off the gap in the median, and up to 1.4."]}, "run_times": {"this_calculation": ["r²SCAN+D4 single point (2 atoms, 6×6×6 k-mesh, spin-polarised): 3 s on 4 vCPUs (Intel Xeon).", "r²SCAN+D4 relaxation, 2 runs (2 atoms): 3 s (7×7×7 k-mesh, 5 steps) and 3 s (9×9×9 k-mesh, 4 steps) on 4 vCPUs (Intel Xeon).", "r²SCAN+D4 single point with band energies, 2 runs (2 atoms, 432 k-points): 2 s (bands at 97 k-points) and 2 s (bands at 12 k-points) on 4 vCPUs (Intel Xeon).", "Together these used 52 vCPU-seconds."]}}